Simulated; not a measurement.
{"formula": "K2Ag2GeBr6", "space_group": "C2/m", "property": "spin–orbit splittings at the band edges", "method": {"name": "r²SCAN with spin–orbit coupling", "program": "dft", "known_error": "In our tests on 11 semiconductors with no atom heavier than tellurium, r²SCAN's split-off energies were typically 5% under the measured ones (in Carrier and Wei, arXiv:cond-mat/0403409), while its gaps are usually too narrow, and its spin splittings have had only one test against measurement (Sakano et al., arXiv:1205.3005)."}, "notes": ["The bands, and so the gap, were made self-consistent with spin–orbit coupling, with no atom moved.", "The crystal has an inversion, which with time reversal keeps every level twofold, so no band's spins are split.", "Coordinates of k are in the reciprocal axes of the conventional cell.", "The remaining notes are on the crystal's structure and ground state.", "r²SCAN+rVV10 puts Cu's and Ag's filled d levels too high, so such a compound's gap is typically 1 to 2 eV too narrow, and can close."], "structure": {"cell": {"a": 14.28, "b": 7.595, "c": 7.309, "beta": 120.18}, "sites": [["K", "4i", 0.2471, 0, 0.6849], ["Ag", "4i", 0.4218, 0, 0.2864], ["Ge", "2a", 0, 0, 0], ["Br", "4i", 0.214, 0, 0.0903], ["Br", "8j", 0.0629, 0.2523, 0.3178]], "relaxed_in": "r²SCAN+rVV10", "starting_structure": "a calculated one from the Alexandria database"}, "values": {"r²SCAN_gap_without_the_coupling_eV": 2.16, "r²SCAN_gap_with_the_coupling_eV": 2.14, "valence_top_at": "near k = (0, 0.28, 0.5)", "conduction_bottom_at": "zone-boundary point k = (0, 0, 0.5)", "valence_spin_splitting_meV": 0, "valence_spin_splitting_coefficient_α_eV_Å": 0, "conduction_spin_splitting_meV": 0, "conduction_spin_splitting_coefficient_α_eV_Å": 0}, "ground_state": {"method": "r²SCAN+rVV10", "program": "dft", "energy_above_hull_meV_per_atom": 82, "magnetic_order": "none"}, "notes_on_the_results": {"notes": ["Without the coupling, neither edge is a threefold level that lies clear of the other bands, so no split-off energy is given."]}, "run_times": {"this_property": ["r²SCAN single point, 2 runs (11 atoms): 12 s (30 k-points) and 23 s (120 k-points) on 4 vCPUs (Intel Xeon).", "r²SCAN single point with band energies (11 atoms, 30 k-points, bands at 82 k-points): 29 s on 16 vCPUs (Intel Xeon).", "r²SCAN single point with band energies (11 atoms, 30 k-points, bands at 15 k-points): 20 s on 4 vCPUs (Intel Xeon).", "r²SCAN+SOC single point with band energies (11 atoms, 30 k-points, with a search for the band edges over many further k-points): 42 s on 16 vCPUs (Intel Xeon).", "Together these used 23 vCPU-minutes."]}}